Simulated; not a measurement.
{"property": "binding of a point defect to a dislocation", "host": "BAs", "host_structure": "zinc-blende", "dislocation": "30° Shockley partial", "burgers_vector": "1/6⟨112⟩, 1.95 Å long", "line": "⟨110⟩", "glide_plane": "{111}", "core": "B core", "form": "glide set, with its core atoms paired along the line", "defect": "Sb in place of As", "series": ["Substitutes for As, and its vacancy, at the 30° Shockley partial (B core) in BAs, by defect", "Sb in place of As at the dislocations of BAs, by dislocation"], "definition": "The defect's energy in the perfect crystal less that at its best place found at the core, each over the same cell without it, so that a positive value means attraction. The defect is defined by the atoms added and removed, and may take any shape. The main value has the Fermi level at the middle of each method's own gap, and on each side the charge that HSE06 makes stable there, among those found. The cores' own bands keep their filling.", "cell": "A periodic cell of 576 atoms, 13.5 Å long along the line, has two straight dislocations of opposite sign, joined by a ribbon of intrinsic stacking fault. Each lies 16 Å from the nearest other, and the cell was strained to cancel its mean stress, except along the line. The two cores are chemically unlike, and can carry opposite charges, which shifts each one's electrostatic potential. One dislocation takes the defect.", "method": "Plane-wave PAW DFT in our DFT code, at 0 K, with no vibrations or spin–orbit coupling. Every run has a cutoff of 330 eV (the middle of its fade, and below the program's default for many elements), with our DFT code's larger frozen core for As, and Gaussian smearing of 0.01 eV. r²SCAN relaxed the structures, at its own lattice. The values in HSE06 and a dielectric-dependent r²SCAN hybrid (10.7% exact exchange, which is 1/ε∞ in r²SCAN) are single points on those. Each supercell's energy follows our DFT code's search for lower electronic states, magnetic ones included. The reference is a perfect supercell of 576 atoms with the same length along the line. Forces are under 0.02 eV/Å, at the k-point (¼, ¼, ¼). Charged cells have Kumagai and Oba's correction, with r²SCAN's static permittivity (a mean of 9.4), and the two cells are aligned by the potential at the atoms farthest from the cores. A charge counts only where our own test finds its carriers bound to the defect, and not spread through the cell or along a core. A carrier that only a hybrid's own relaxation would trap is missed.", "search": "At the core the learned potential PET-MAD made 68 relaxations, from unlike sites and from random leaps. At each charge of the main search another learned potential relaxed 48 starts. DFT relaxed 16 structures: the lowest of those and some sites picked for their strain or bonding, and at other charges its own lowest and some with a bond opened. The perfect crystal was searched likewise, with 3 in DFT.", "known_errors": "This kind of calculation missed its small check against measurements. In Si, r²SCAN binds neutral O 44% and neutral B 90% more strongly than measured, and neutral Au 53% more weakly, though measurements average over sites. A weaker check of sites, mostly against images of nitride alloys, passed with 9 of 10: in eight cases in GaN, AlN and diamond (four from one experiment) r²SCAN puts the solute on the observed side of the core, as its size alone would, and in GaN it picks the dislocation that gathers more Al, but not the one that gathers more Mg. Binding energies in other hosts, and the charge levels, are unchecked. In 15 repeats, a cell with 1.8 times the atoms changed r²SCAN's binding by 0.025 eV (3%) on average, and by up to 0.08 eV (20%) for a charged dopant in GaAs. In 5, a longer line changed it by 0.016 eV (1%) on average. In 29 random cases, two searches from different seeds, one twice as wide and neither with exchanges of atoms, gave main values within 0.05 eV in 25. For a vacancy and an interstitial in SiC they differed by 0.6 and 0.7 eV (19 and 66%). In 6 cases the energy at some charge differed by over 0.1 eV, so the other charges and the levels are less sure. On 67 bindings in 14 semiconductors, r²SCAN in VASP differed by 0.024 eV (2%) on average, and at most by 0.18 eV (43%), for Cu in InP. That leaves out five in which VASP ended in another spin state, and those in which it gave no value. In 58 tests of r²SCAN, PBEsol and RPBE on small cells, these settings gave forces within 0.5% of those at 600 eV with the default cores.", "doubts": ["Some of these results are doubtful; see the notes after them."], "charge": {"at_the_core": 0, "in_the_perfect_crystal": 0}, "binding_energy_eV": {"r²SCAN": 0.42, "HSE06": 0.42, "dielectric-dependent r²SCAN hybrid": 0.43}, "by_charge": {"+2": {"r²SCAN at the core": "leaves holes in a band", "r²SCAN in the perfect crystal": "leaves holes in a band"}, "0": {"r²SCAN at the core": "4 B at 2.17–2.29 Å, 0.0 μB", "r²SCAN in the perfect crystal": "4 B at 2.20 Å, 0.0 μB", "binding_eV": {"r²SCAN": 0.42, "HSE06": 0.42}}, "−2": {"r²SCAN at the core": "changes the other dislocation's bonds, probably by passing carriers to it", "r²SCAN in the perfect crystal": "leaves electrons in a band"}}, "charge_levels": {"about": "Transitions between the charges that count, in eV above the perfect crystal's valence edge, so with no shallow, hydrogen-like ones. HSE06 has only the charges that r²SCAN makes stable, or nearly so, in or near its gap, at the core or in the crystal. The core's are given only within the window in which the clean core stays neutral, as judged by the clean array's bands and by opening a bond to trap two carriers.", "r²SCAN": {"crystal's_gap": 1.4, "in_the_perfect_crystal": "none found", "window": [0.11, 0.7], "at_the_core": "none found", "binding_eV_with_the_Fermi_level_at_the_window's_ends": [0.42, 0.42]}, "HSE06": {"crystal's_gap": 1.84, "in_the_perfect_crystal": "none found", "window": [0.12, 1.16], "at_the_core": "none found", "binding_eV_with_the_Fermi_level_at_the_window's_ends": [0.42, 0.42]}}, "by_place": {"about": "r²SCAN's binding at each unlike place that it relaxed, with the charge 0 there and in the perfect crystal.", "columns": ["x from the core's middle (Å)", "y", "the clean site's volume (% over the crystal's)", "nearest atoms", "binding (eV)"], "rows": [[-0.4, -3.1, 7.3, "4 B at 2.17–2.29 Å", 0.42], [1.7, -0.4, 12.7, "4 B at 2.23–2.26 Å", 0.41], [-1.5, -0.4, 12.3, "4 B at 2.23–2.27 Å", 0.36], [6.9, 7.9, 0.0, "4 B at 2.20 Å", 0.0, "between the dislocations"], [-1.7, -0.4, 0.2, "4 B at 2.15–2.22 Å", -0.1], [-0.9, 5.2, -3.6, "4 B at 2.14–2.19 Å", -0.31]]}, "structures_in_r²SCAN": {"about": "Of the main states. Atoms are given in Å from the guest, with z along the line, and at the core y normal to {111}. The crystal's nearest neighbours are 2.07 Å apart. A Löwdin charge depends on its basis, and suits only a comparison of the two places.", "clean_core": {"period_ang": 6.77, "in_6.77_ang_of_line": {"rings_of_3_4_5_or_7_atoms": {"5": 3}, "atoms_without_their_four_usual_neighbours": {"B bonded to 3 As and 1 B": 2}}, "shortest_and_longest_bonds_ang": {"B–As": [2.0, 2.19], "B–B": [1.82, 1.82]}, "least_and_greatest_bond_angle_deg": [87, 130]}, "at_the_core": {"ang_from_the_core's_middle": 3.1, "side": "away from the extra half-plane (stretched)", "clean_site's_Voronoi_volume_percent_over_the_crystal's": 7.3, "clean_site's_neighbours": {"B": 4}, "nearest_atoms": "4 B at 2.17–2.29 Å", "ang_off_its_site": 0.03, "host_atoms_that_moved_over_0.3_bonds": 0, "Lowdin_charge_e": 0.86, "moment_added_to_the_cell_muB": 0.0, "atoms": ["Sb 0.00 0.00 0.00", "B -1.14 0.68 1.72", "B -0.01 -2.25 0.08", "B 2.13 0.66 0.40", "B -1.12 0.70 -1.88", "As 3.04 -0.10 -1.32", "As -1.32 2.73 1.38", "As -0.01 -0.03 -3.40", "As 0.00 -0.03 3.42", "As 0.98 -2.88 -1.58", "As -3.05 -0.09 1.59", "As -2.00 -2.88 -0.01", "As 0.99 -2.88 1.82", "As -3.05 -0.08 -1.84", "As 2.19 2.73 0.78", "As 3.04 -0.11 2.07", "B 2.04 0.61 -3.02", "As -1.20 2.74 -2.17"]}, "in_the_perfect_crystal": {"nearest_atoms": "4 B at 2.20 Å", "ang_off_its_site": 0.0, "host_atoms_that_moved_over_0.3_bonds": 0, "Lowdin_charge_e": 0.91, "moment_added_to_the_cell_muB": 0.0, "relaxation_volume_from_the_cell's_pressure_ang3": 8.2, "atoms": ["Sb 0.00 0.00 0.00", "B -1.04 0.73 -1.79", "B -1.04 0.73 1.79", "B 2.08 0.73 0.00", "B 0.00 -2.20 0.00", "As -0.01 0.00 -3.41", "As -0.01 0.00 3.41", "As 2.96 0.00 -1.70", "As 2.96 0.00 1.70", "As -0.99 2.79 1.71", "As 0.98 -2.80 1.70", "As 1.98 2.79 0.00", "As -0.99 2.79 -1.71", "As 0.98 -2.80 -1.70", "As -2.96 0.00 -1.71", "As -1.97 -2.79 0.00", "As -2.96 0.00 1.71"]}}, "notes_on_the_results": {"doubts": ["In r²SCAN the clean cell would itself take up charge at that Fermi level, so the neutral line isn't the true reference there."]}, "run_times": ["r²SCAN relaxation of the host alone in the dipole's cell, with a search for lower electronic states, in our DFT code (576 atoms): 33 s on one H100.", "a search of a defect's sites and shapes, with the learned potential PET-MAD, 2 runs (576 atoms): 294 to 322 s each on 16 vCPUs (AMD EPYC 9755).", "r²SCAN relaxation of the defect in the dipole's cell, with a search for lower electronic states, in our DFT code, 16 runs (576 atoms): 21 to 36 s each on one H100.", "relaxations with a learned potential, and not DFT, 6 runs (576 atoms): 5 to 10 s each on one shared H100.", "HSE06 single point of the defect in the dipole's cell, with a search for lower electronic states, in our DFT code (576 atoms): 35 s on one H100.", "HSE06 single point of the host alone in the dipole's cell, with a search for lower electronic states, in our DFT code (576 atoms): 39 s on one H100.", "r²SCAN relaxation of carriers that the clean core traps, in the dipole's cell, with a search for lower electronic states, in our DFT code, 2 runs (576 atoms): 32 to 42 s each on one H100.", "dielectric-dependent r²SCAN hybrid single point of the defect in the dipole's cell, with a search for lower electronic states, in our DFT code (576 atoms): 46 s on one H100.", "dielectric-dependent r²SCAN hybrid single point of the host alone in the dipole's cell, with a search for lower electronic states, in our DFT code (576 atoms): 48 s on one H100.", "r²SCAN relaxation of the host alone in the perfect supercell, with a search for lower electronic states, in our DFT code (576 atoms): 20 s on one H100.", "r²SCAN relaxation of the defect in the perfect supercell, with a search for lower electronic states, in our DFT code, 3 runs (576 atoms): 23 to 25 s each on one H100.", "HSE06 single point of the defect in the perfect supercell, with a search for lower electronic states, in our DFT code (576 atoms): 37 s on one H100.", "HSE06 single point of the host alone in the perfect supercell, with a search for lower electronic states, in our DFT code (576 atoms): 38 s on one H100.", "dielectric-dependent r²SCAN hybrid single point of the defect in the perfect supercell, with a search for lower electronic states, in our DFT code (576 atoms): 46 s on one H100.", "dielectric-dependent r²SCAN hybrid single point of the host alone in the perfect supercell, with a search for lower electronic states, in our DFT code (576 atoms): 47 s on one H100."]}